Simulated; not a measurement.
{"formula": "HfTiPdAg", "space_group": "P4mm", "property": "relaxed structure and formation energy", "method": {"name": "r²SCAN", "program": "dft", "known_error": "On alloys and other crystals with few anions or none in our tests, it missed measured formation enthalpies by 0.05 eV per atom and volumes by 1.5% on average. Its competing phases and elements may have used any of our builds. Put on one zero, their energies agreed within 0.13 meV per atom in nine of ten, but about one magnetic run in fifty ended in another state."}, "notes": ["A learned potential took the relaxation's first steps, and DFT finished it. No distortion of lower symmetry was looked for, except any that an order of spins or orbitals brings, so the crystal may be unstable against one.", "The values with spin–orbit coupling rest on a further run, with no atom moved and the spins started along c. All the others leave it out.", "The hull is built from a list of measured and predicted phases of these elements, in the same method. Most of those were relaxed by a learned potential and then loosely by DFT, which in a few left the potential's cell as it was.", "In our tests the cohesive energies of 22 transition metals missed by 0.4 eV per atom on average, and a compound carries its elements' errors in proportion.", "The states at the Fermi level are averaged over about 0.1 eV.", "Our list of phases has no other structure of this formula, so none was compared."], "caution": "Some of these results are doubtful; see the notes after them.", "values": {"formation_energy_eV_per_atom": -0.353, "energy_above_hull_meV_per_atom": 29, "cohesive_energy_eV_per_atom": 4.86, "band_gap_eV": 0.0, "states_at_fermi_level_per_eV_per_atom": 0.5, "unenhanced_sommerfeld_coefficient_mJ_per_K2_per_mol_of_atoms": 1.19, "density_g_per_cm3": 10.47, "volume_Å3_per_atom": 17.48, "magnetic_order": "antiferromagnetic", "kind_of_order_is_decided_in_this_method": false, "net_moment_μB_per_formula_unit": 0.0, "formation_energy_with_spin_orbit_eV_per_atom": -0.356, "band_gap_with_spin_orbit_eV": 0.0, "states_at_fermi_level_with_spin_orbit_per_eV_per_atom": 0.51, "dimensions_of_bonding": 3, "is_polar": true, "nearest_neighbours_Å": {"Hf–Pd": 2.76, "Ti–Ag": 2.77}, "neighbours": {"Hf": "4 Pd at 2.76 Å, 4 Ti at 2.96 Å, 2 Ag at 3.06 and 3.27 Å and 4 Hf at 3.32 Å", "Ti": "4 Ag at 2.77 Å, 4 Hf at 2.96 Å, 2 Pd at 3.07 and 3.27 Å and 4 Ti at 3.32 Å", "Pd": "4 Hf at 2.76 Å, 4 Ag at 2.84 Å and 2 Ti at 3.07 and 3.27 Å", "Ag": "4 Ti at 2.77 Å, 4 Pd at 2.84 Å and 2 Hf at 3.06 and 3.27 Å"}, "shortest_distances_of_other_pairs_Å": {"Pd–Pd": 3.32, "Ag–Ag": 3.32}, "lowest_mixture_of_other_formulas": [{"formula": "Ti2Pd", "space_group": "I4/mmm", "share_of_atoms": 0.375, "formation_energy_eV_per_atom": -0.453, "structure_is_from": "the Materials Project"}, {"formula": "HfPdAg", "space_group": "Cmcm", "share_of_atoms": 0.375, "formation_energy_eV_per_atom": -0.493, "structure_is_from": "OQMD"}, {"formula": "HfAg", "space_group": "P4/nmm", "share_of_atoms": 0.25, "formation_energy_eV_per_atom": -0.11, "structure_is_from": "the Materials Project"}], "energy_above_that_mixture_meV_per_atom": 29}, "structure": {"cell": {"a": 3.321, "c": 6.337}, "sites": [["Hf", "1a", 0, 0, 0], ["Ti", "1b", 0.5, 0.5, 0.2852], ["Pd", "1b", 0.5, 0.5, 0.7699], ["Ag", "1a", 0, 0, 0.5167]], "relaxed_in": "r²SCAN", "before_relaxation": {"source": "a calculated one from the Alexandria database", "space_group": "P4mm", "cell": {"a": 3.343, "c": 6.376}, "sites": [["Hf", "1a", 0, 0, 0], ["Ti", "1b", 0.5, 0.5, 0.2826], ["Pd", "1b", 0.5, 0.5, 0.7727], ["Ag", "1a", 0, 0, 0.5144]]}}, "notes_on_the_results": {"notes": ["The formation energy is relative to hcp Hf, ω-Ti (lower in r²SCAN than its usual form), fcc Pd (ferromagnetic in r²SCAN, unlike the real metal; the moments lower that metal by about 10 meV per Pd atom) and fcc Ag.", "The magnetic order is undecided, since the lowest states are too close to rank with confidence. Only some starts reach its moments, and DFT often gives such a metal moments that the real one lacks, so this one's may not be real."]}, "run_times": {"relaxation_and_ground_state": ["The learned potential PET-MAD, first guess at the structure, which DFT may not use (4 atoms): 11 s on 4 vCPUs (AMD EPYC).", "r²SCAN single point, 12 runs: from 7 s (4 atoms, 486 k-points, light settings) to 34 s (8 atoms, 256 k-points, spin-polarised, light settings) on 4 vCPUs (AMD EPYC), summing to 3.5 min.", "r²SCAN single point (8 atoms, 1,568 k-points, spin-polarised): 35 s on 16 vCPUs (AMD EPYC).", "r²SCAN relaxation, 2 runs (4 atoms, 512 k-points): 9 s (2 steps) and 18 s (5 steps) on 4 vCPUs (AMD EPYC).", "r²SCAN relaxation, 2 runs (4 atoms, 5 steps): 15 s (3,136 k-points) and 17 s (3,072 k-points) on 16 vCPUs (AMD EPYC).", "r²SCAN single point with band energies (8 atoms, 1,568 k-points, bands at 153 k-points, spin-polarised): 44 s on 16 vCPUs (AMD EPYC).", "r²SCAN single point with density of states (8 atoms, 147 k-points, 1,176-point k-mesh for the density of states, spin-polarised): 15 s on 16 vCPUs (AMD EPYC).", "r²SCAN+SOC single point with density of states (8 atoms, 147 k-points, 1,176-point k-mesh for the density of states): 39 s on 16 vCPUs (AMD EPYC).", "Together these used 61 vCPU-minutes."]}}